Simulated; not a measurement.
{"material": "amorphous SiO₂/largely crystalline HfO₂ with an oxide layer of Sc, at 3.6×10¹⁴ cations/cm²", "family": "thinner and thicker dipole layers between amorphous silica and largely crystalline hafnia", "design": {"dopant": "Sc", "codopant": null, "share": 50, "cations": 4}, "added_cations_1e14_per_cm2": {"Sc": 3.63}, "method": "Learned potentials made this structure. NEP89 quenched the two films, and PET-MAD relaxed them, and then, with every mass set to 25 u, melted the middle of the stack at 5000 K, held it at 3200 K for 4.5 ps, cooled it to 1400 K in 9 ps and then to 100 K, and relaxed it. r²SCAN at 500 eV (PAW, Γ point, dipole correction) then relaxed it for up to 12 steps, towards 0.12 eV/Å. Atoms tagged 0 stayed where the potentials put them, and those tagged 2 moved as one body. The undoped stacks' and crystalline oxides' values were calculated beforehand in the DFT code, with the same PAW files. A threshold shift is the vacuum step of a blank, which is the same stack with a layer of HfO₂, less this stack's. The blank's layer has as many cations as this one. What HSE06 adds to the blank is taken from a blank with eight. No cell was tested for whether bonds still join the silica to the hafnia.", "check_against_measurements": "At this dose the method failed its check. With La, Al and Y, mean shifts from the blank were 0.165 V off, where predicting no shift gives 0.166, though the three came out in the measured order. From the stack with no layer, which wasn't the check's zero, they were 0.05 V off. The measured values were interpolated or scaled from other doses, and the other elements and quantities are unchecked at this one. Measured with Sc alone, in other stacks: −0.05 V for a whole film of its oxide, with fixed charge taken out (Adachi et al., ECS Transactions 11(4), 157, 2007).", "limits": "There is no silicon channel, gate metal or fixed charge, and the layer was put at the interface by hand. The potentials have no explicit long-range electrostatics. PET-MAD's energies favour large dipoles more than r²SCAN's do, so it probably exaggerates differences between layers. The slab's free faces can set its gap. The melt's height is fixed by an assumed volume for each oxide, which the added thickness mostly repeats.", "note": "This is one small glass. Its step scatters from glass to glass by 0.6 to 1.2 V, depending on the layer, so only the mean of many is a prediction. A state's shares are as the DFT code divides it among the atoms, and another division would give other shares.", "zero_of_the_shifts": "The blank only adds HfO₂ to HfO₂, which should shift nothing, yet its vacuum step lies 0.21 ± 0.05 V from that of the stack with no layer, for an unknown cause. So the zero of these shifts is unsure by about that much, and those from the blank were mostly more negative than the measured ones. This layer's mean shift is negative from the blank and positive from the stack with no layer, so the calculation doesn't show which way it moves a threshold.", "threshold_shift_of_all_cells_V": {"mean": -0.007, "standard_error": 0.067, "cells": 128, "mean_from_the_stack_with_no_layer": 0.206}, "r2SCAN": {"vacuum_step_hafnia_less_silica_eV": -1.469, "slab_gap_eV": 4.481, "highest_filled_state_shares": {"O": 0.96, "Si": 0.0, "Hf": 0.04, "Sc": 0.0}, "lowest_empty_state_shares": {"O": 0.39, "Si": 0.0, "Hf": 0.61, "Sc": 0.01}, "threshold_shift_V": 0.809, "largest_force_left_eV_per_angstrom": 0.283, "dopants": {"Sc": {"effective_coordination_number": 4.66, "oxygen_bond_angstrom": 2.069, "share_of_its_oxygens_on_Si": 0.47, "share_of_its_oxygens_on_Hf": 0.68}}, "Si_O_Si_bridges": 44, "oxygens_on_one_Si": 9, "O_O_bonds": 0}, "structure_from_the_learned_potentials": {"cell_angstrom": [10.5, 10.5, 27.0], "elements": "O O Si O O Si O O O O Si Si O Si O O Si Si Si O Si O O O Si Si O O O O Si Si O O O O Si O O O O O Si O Si Si O Si O O O O Si O O O O O O O O Si O Si Si Si O O Si O O O O O Hf O O O O O O Hf Hf Hf Hf O Hf Hf O O O O O O O Hf O Hf O O O O O O Hf O Hf Hf O O Hf O Hf O O O O O Hf Hf Hf O O Hf O O O Hf O O O Hf Hf O O Hf O O O O Hf Hf O O O O O O Sc O O Sc Sc Sc", "tags": "1001110011011110011100101001010001101000000101000011000101100111111101012112212121111221111122222121122112221122212211111111222211122122121122221111111111", "positions_angstrom": [[9.915, 5.588, 10.717], [4.109, 6.675, 7.147], [1.584, 4.051, 7.67], [9.248, 9.258, 11.817], [5.536, 3.629, 10.45], [0.76, 4.623, 10.619], [2.352, 7.379, 5.394], [8.678, 5.124, 7.288], [2.174, 7.431, 10.268], [8.769, 3.377, 9.35], [1.629, 8.667, 6.115], [8.534, 5.314, 11.564], [1.245, 10.139, 12.063], [1.79, 8.722, 9.334], [7.402, 1.753, 10.804], [1.655, 8.47, 7.741], [7.398, 9.168, 8.203], [1.706, 7.25, 13.981], [9.444, 9.926, 10.343], [2.71, 1.667, 13.11], [3.836, 0.393, 5.972], [2.869, 3.189, 7.202], [2.956, 7.09, 12.896], [0.127, 3.354, 7.506], [2.926, 6.464, 11.365], [7.943, 5.652, 5.924], [7.91, 9.407, 5.104], [0.282, 9.31, 9.66], [6.96, 10.434, 7.283], [3.06, 9.703, 9.551], [5.672, 6.67, 7.567], [6.789, 10.482, 5.662], [5.194, 10.15, 5.422], [2.526, 1.67, 9.812], [1.716, 9.371, 17.687], [5.534, 3.272, 6.329], [0.108, 9.281, 12.741], [0.074, 8.82, 5.627], [6.182, 8.06, 8.263], [6.534, 6.389, 6.236], [7.602, 4.289, 5.051], [2.514, 9.981, 5.72], [3.943, 3.288, 5.973], [5.065, 1.029, 9.884], [9.007, 8.393, 5.829], [5.825, 2.073, 10.868], [3.984, 0.674, 7.578], [2.973, 6.073, 6.141], [8.116, 2.613, 6.954], [3.692, 1.853, 5.218], [0.251, 3.134, 11.057], [1.549, 4.527, 9.22], [9.042, 3.619, 7.802], [3.614, 4.779, 5.319], [7.008, 1.477, 5.018], [4.422, 6.03, 10.802], [8.846, 6.849, 5.276], [1.942, 5.171, 11.594], [8.528, 3.692, 11.87], [8.65, 8.45, 7.428], [5.913, 5.393, 8.535], [3.636, 0.689, 9.174], [9.75, 1.041, 10.583], [8.886, 2.501, 10.715], [4.281, 1.334, 13.538], [5.722, 5.208, 10.175], [0.429, 7.728, 13.052], [5.262, 1.85, 12.368], [7.038, 2.917, 5.788], [8.038, 9.652, 9.595], [1.665, 5.462, 6.892], [4.701, 10.371, 14.062], [0.576, 5.941, 21.976], [7.134, 5.745, 10.854], [2.888, 4.436, 17.86], [8.216, 7.682, 19.967], [5.496, 0.687, 20.162], [6.61, 6.741, 15.072], [8.261, 2.431, 21.921], [10.108, 9.915, 14.158], [0.571, 2.441, 21.981], [5.61, 9.473, 15.682], [3.044, 7.796, 17.766], [0.186, 5.676, 16.438], [5.59, 5.898, 16.516], [0.569, 9.444, 21.982], [6.968, 4.182, 21.548], [8.303, 7.719, 17.842], [9.304, 9.443, 18.374], [1.2, 5.884, 14.702], [7.009, 6.04, 17.891], [6.967, 9.042, 17.222], [8.216, 4.18, 19.963], [8.261, 9.428, 21.927], [5.496, 4.187, 20.158], [1.718, 7.692, 21.553], [0.246, 0.689, 20.165], [3.016, 0.482, 17.846], [2.966, 7.698, 19.966], [3.832, 2.477, 18.163], [4.477, 7.784, 16.302], [8.216, 0.679, 19.969], [5.496, 7.69, 20.16], [9.292, 2.429, 18.306], [5.396, 2.469, 16.603], [0.244, 7.692, 20.166], [4.38, 2.438, 20.448], [6.967, 7.683, 21.552], [9.435, 7.406, 16.071], [6.775, 2.372, 18.124], [1.716, 0.692, 21.556], [8.266, 5.926, 21.922], [9.632, 2.436, 20.45], [9.238, 4.359, 16.018], [5.82, 2.435, 21.976], [3.012, 9.443, 21.926], [4.242, 2.394, 14.809], [1.832, 0.987, 16.131], [8.082, 4.093, 17.774], [8.343, 0.45, 14.643], [2.007, 2.593, 14.981], [8.636, 5.822, 13.109], [1.865, 8.356, 15.17], [8.158, 0.752, 17.842], [2.967, 4.19, 19.962], [3.017, 5.942, 21.917], [3.014, 2.445, 21.924], [9.634, 5.936, 20.449], [7.266, 9.253, 14.372], [1.476, 3.832, 16.561], [6.652, 4.069, 16.256], [9.63, 9.439, 20.453], [6.965, 0.682, 21.553], [4.137, 9.39, 18.439], [5.823, 5.936, 21.972], [4.384, 5.939, 20.444], [9.519, 5.823, 18.262], [0.246, 4.187, 20.164], [1.739, 6.19, 17.666], [9.455, 0.521, 16.305], [1.721, 4.19, 21.551], [4.379, 9.439, 20.451], [5.818, 9.435, 21.979], [2.967, 0.696, 19.969], [4.197, 4.36, 16.389], [0.387, 2.857, 14.007], [8.09, 2.156, 13.868], [4.564, 0.491, 16.641], [8.211, 7.411, 14.353], [4.209, 6.029, 18.312], [6.886, 0.896, 16.032], [0.631, 9.782, 16.022], [1.471, 1.495, 11.438], [9.126, 3.737, 14.014]]}, "structure_after_r2SCAN": {"cell_angstrom": [10.5, 10.5, 27.0], "elements": "O O Si O O Si O O O O Si Si O Si O O Si Si Si O Si O O O Si Si O O O O Si Si O O O O Si O O O O O Si O Si Si O Si O O O O Si O O O O O O O O Si O Si Si Si O O Si O O O O O Hf O O O O O O Hf Hf Hf Hf O Hf Hf O O O O O O O Hf O Hf O O O O O O Hf O Hf Hf O O Hf O Hf O O O O O Hf Hf Hf O O Hf O O O Hf O O O Hf Hf O O Hf O O O O Hf Hf O O O O O O Sc O O Sc Sc Sc", "tags": "1001110011011110011100101001010001101000000101000011000101100111111101012112212121111221111122222121122112221122212211111111222211122122121122221111111111", "positions_angstrom": [[9.92, 5.595, 10.661], [4.109, 6.675, 7.147], [1.584, 4.051, 7.67], [9.366, 9.184, 11.838], [5.603, 3.583, 10.434], [0.757, 4.624, 10.588], [2.352, 7.379, 5.394], [8.678, 5.124, 7.288], [2.212, 7.409, 10.25], [8.808, 3.387, 9.344], [1.629, 8.667, 6.115], [8.538, 5.319, 11.515], [1.34, 10.069, 12.044], [1.824, 8.711, 9.328], [7.49, 1.71, 10.672], [1.655, 8.47, 7.741], [7.398, 9.168, 8.203], [1.882, 7.008, 13.931], [9.488, 9.894, 10.356], [2.974, 1.363, 12.956], [3.836, 0.393, 5.972], [2.869, 3.189, 7.202], [3.119, 6.981, 12.846], [0.127, 3.354, 7.506], [2.968, 6.408, 11.304], [7.943, 5.652, 5.924], [7.91, 9.407, 5.104], [0.316, 9.277, 9.669], [6.96, 10.434, 7.283], [3.092, 9.685, 9.538], [5.672, 6.67, 7.567], [6.789, 10.482, 5.662], [5.194, 10.15, 5.422], [2.528, 1.649, 9.848], [1.972, 9.119, 17.612], [5.534, 3.272, 6.329], [0.275, 9.132, 12.702], [0.074, 8.82, 5.627], [6.182, 8.06, 8.263], [6.534, 6.389, 6.236], [7.602, 4.289, 5.051], [2.514, 9.981, 5.72], [3.943, 3.288, 5.973], [5.083, 1.003, 9.868], [9.007, 8.393, 5.829], [5.924, 2.022, 10.8], [3.984, 0.674, 7.578], [2.973, 6.073, 6.141], [8.116, 2.613, 6.954], [3.692, 1.853, 5.218], [0.229, 3.145, 11.054], [1.573, 4.515, 9.215], [9.042, 3.619, 7.802], [3.614, 4.779, 5.319], [7.008, 1.477, 5.018], [4.437, 5.952, 10.742], [8.846, 6.849, 5.276], [1.94, 5.156, 11.564], [8.502, 3.708, 11.818], [8.65, 8.45, 7.428], [5.913, 5.393, 8.535], [3.637, 0.685, 9.18], [9.809, 1.003, 10.622], [8.952, 2.49, 10.698], [4.522, 1.092, 13.403], [5.751, 5.163, 10.151], [0.624, 7.58, 13.011], [5.534, 1.754, 12.346], [7.038, 2.917, 5.788], [8.078, 9.616, 9.606], [1.665, 5.462, 6.892], [4.972, 10.138, 13.909], [0.866, 5.702, 21.687], [7.132, 5.754, 10.837], [3.204, 4.19, 17.591], [8.506, 7.443, 19.678], [5.785, 0.448, 19.874], [7.438, 6.866, 15.642], [8.55, 2.191, 21.633], [10.263, 9.548, 14.193], [0.86, 2.202, 21.692], [5.903, 9.284, 15.54], [3.28, 7.562, 17.384], [0.505, 5.452, 16.255], [5.946, 5.694, 16.436], [0.858, 9.205, 21.694], [7.258, 3.943, 21.26], [8.459, 7.452, 17.505], [9.688, 9.147, 18.008], [1.284, 5.579, 14.41], [7.22, 5.738, 17.916], [7.248, 9.111, 17.196], [8.506, 3.94, 19.675], [8.55, 9.188, 21.639], [5.785, 3.948, 19.87], [2.008, 7.453, 21.264], [0.535, 0.45, 19.876], [3.27, 0.232, 17.592], [3.256, 7.459, 19.678], [4.099, 2.253, 17.9], [4.849, 7.521, 15.992], [8.506, 0.44, 19.68], [5.785, 7.451, 19.872], [9.575, 2.227, 18.058], [5.667, 2.298, 16.372], [0.533, 7.452, 19.878], [4.67, 2.198, 20.159], [7.256, 7.443, 21.263], [9.953, 7.358, 15.963], [7.03, 2.156, 17.889], [2.006, 0.453, 21.268], [8.555, 5.687, 21.633], [9.921, 2.197, 20.162], [9.583, 4.131, 15.76], [6.109, 2.196, 21.687], [3.301, 9.204, 21.638], [4.4, 2.14, 14.687], [1.989, 0.65, 15.996], [8.409, 3.844, 17.536], [8.584, 0.302, 14.423], [2.236, 2.206, 14.834], [8.716, 5.842, 13.046], [2.117, 7.866, 15.305], [8.3, 0.501, 17.601], [3.256, 3.951, 19.674], [3.306, 5.703, 21.628], [3.304, 2.206, 21.636], [9.923, 5.697, 20.161], [7.512, 9.065, 14.221], [1.792, 3.592, 16.297], [6.979, 3.906, 16.022], [9.919, 9.2, 20.165], [7.255, 0.443, 21.265], [4.415, 9.101, 18.116], [6.112, 5.696, 21.684], [4.673, 5.7, 20.156], [9.751, 5.601, 17.966], [0.535, 3.948, 19.876], [2.023, 5.9, 17.506], [9.64, 0.408, 16.109], [2.011, 3.95, 21.262], [4.669, 9.2, 20.163], [6.108, 9.196, 21.691], [3.256, 0.457, 19.681], [4.545, 4.17, 16.157], [0.75, 2.532, 13.645], [8.579, 1.975, 13.55], [4.866, 0.302, 16.451], [8.725, 7.442, 14.26], [4.499, 5.831, 18.023], [7.116, 0.798, 15.707], [0.533, 9.334, 16.246], [1.496, 1.485, 11.527], [9.552, 3.59, 13.759]]}, "run_times": ["melt and quench of 2 cells with the learned potential PET-MAD, 64 runs (154 atoms): 1,883 to 4,346 s each on 4 vCPUs (AMD EPYC, Intel Xeon).", "r²SCAN relaxation, 128 runs (154 atoms): 101 to 874 s each on 16 vCPUs (AMD EPYC, Intel Xeon).", "HSE06 single point, 4 runs (154 atoms): 328 to 434 s each on 16 vCPUs (AMD EPYC)."]}